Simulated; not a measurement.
{"formula": "La6RhGe2S14", "space_group": "P1", "property": "surface energy and band edges", "of": {"face": "(0 0 1)", "terminations": ["S, with S at 0.55 Å and La at 1.01 Å beneath it as cut", "S, with S at 0.62 Å and La at 1.03 Å beneath it as cut"]}, "method": {"name": "r²SCAN on a slab, with HSE06 for the band edges that are marked so", "program": "dft", "known_error": "Magnets with a gap are untested, and on ten faces of other crystals ionisation energies were on average 0.8 eV too low in r²SCAN and 0.4 eV off in HSE06, and up to 1.7 and 1.1 too low."}, "notes": ["The slab was started in the crystal's magnetic order, and no other was tried at the face.", "The moments are sizes, for each element's outermost atoms, however deep those lie. Each is within a sphere whose radius is about 0.4 of its atom's shortest bond, so a change in that bond at the face changes the value by that alone.", "The cut breaks 13.3 La–S (2.94 to 3.13 Å) bonds per nm², for the two new faces together.", "The slab's two sides differ, so its energy and stress are their means, and any pair of numbers is in the order of the terminations.", "The slab's atoms weren't shaken in DFT, so any distortion that orders the orbitals at the face may have been missed. In our tests with a U on six faces whose ions have a choice of orbitals, shaking lowered two surface energies, by 12 and 23%.", "The slab is bare and stoichiometric. A learned potential (PET-OMat) chose its cut and starting positions, from which r²SCAN relaxed it, with its middle held. A reconstruction may have been missed.", "The remaining notes are on the crystal's structure and ground state.", "r²SCAN can choose the wrong magnetic order, or give one to a crystal that really has none."], "caution": "The crystal's structure or ground state is in some doubt; see the notes after the results.", "values": {"mean_surface_energy_J_per_m2": 0.58, "ionisation_energy_eV": [4.98, 4.75], "electron_affinity_eV": [4.22, 3.99], "ionisation_energy_hse06_eV": [5.46, 5.22], "electron_affinity_hse06_eV": [3.86, 3.63], "mean_tensile_surface_stress_averaged_over_directions_N_per_m": 1.2, "outer_atoms_move_out_from_slab_middle_A": [{"S": -0.08}, {"S": -0.17}], "moment_within_spheres_of_topmost_atoms_μB": [{"Rh": 0.57}, {"Rh": 0.62}], "their_moment_within_spheres_in_the_crystal_μB": [{"Rh": 0.65}, {"Rh": 0.65}]}, "structure": {"cell": {"a": 5.864, "b": 10.227, "c": 10.358, "alpha": 119.18, "beta": 90.44, "gamma": 90}, "sites": [["La", "1a", 0, 0, 0], ["La", "1a", 0.0005, 0.5823, 0.4877], ["La", "1a", 0.4948, 0.4638, 0.7231], ["La", "1a", 0.4973, 0.3524, 0.1325], ["La", "1a", 0.4992, 0.8772, 0.2357], ["La", "1a", 0.9972, 0.1073, 0.5872], ["Rh", "1a", 0.2654, 0.2303, 0.361], ["Ge", "1a", 0.413, 0.8996, 0.6937], ["Ge", "1a", 0.918, 0.5608, 0.0293], ["S", "1a", 0.0169, 0.3973, 0.621], ["S", "1a", 0.0376, 0.3129, 0.213], ["S", "1a", 0.0383, 0.9987, 0.2749], ["S", "1a", 0.2651, 0.8169, 0.469], ["S", "1a", 0.2657, 0.7519, 0.7735], ["S", "1a", 0.2665, 0.126, 0.8346], ["S", "1a", 0.2896, 0.5652, 0.0322], ["S", "1a", 0.4847, 0.4632, 0.4435], ["S", "1a", 0.4872, 0.1518, 0.5143], ["S", "1a", 0.5079, 0.0624, 0.1033], ["S", "1a", 0.7688, 0.7123, 0.9543], ["S", "1a", 0.7701, 0.3339, 0.8863], ["S", "1a", 0.7725, 0.6408, 0.2538], ["S", "1a", 0.7848, 0.8958, 0.6902]], "relaxed_in": "r²SCAN", "starting_structure": "a guess, made by putting other elements into another crystal's structure, and relaxing or resizing it with learned potentials", "slab": {"atoms": 69, "thickness_A": 27.1, "surface_cell": {"a": 5.86, "b": 10.23, "gamma": 90.0}}}, "ground_state": {"method": "r²SCAN", "program": "dft", "energy_above_hull_meV_per_atom": 1, "magnetic_order": "ferromagnetic", "kind_of_order_is_decided_in_this_method": false}, "notes_on_the_results": {"notes": ["The remaining notes are on the crystal's structure and ground state.", "The crystal's relaxation began in space group P3 with 23 atoms in the primitive cell, and didn't keep that symmetry.", "The magnetic order is undecided, since the lowest states are too close to rank with confidence.", "Without a U, the gap in r²SCAN of a compound with moments on an open d shell can be several times too narrow.", "The ground state leaves out spin–orbit coupling, which is strong on Rh, and can change or remove the moments, and with them the order and any gap."]}, "run_times": {"this_property": ["The learned potential PET-OMat, first guess at the structure, which DFT may not use (23 atoms): 11 s on 4 vCPUs (AMD EPYC).", "The learned potential PET-OMat, screening and relaxations of candidate slabs, 3 runs (at most 96 atoms): from 2.0 min (1 face) to 6.1 min (12 faces) on 16 vCPUs (AMD EPYC), summing to 11 min.", "r²SCAN single point, 23 runs: from 29 s (23 atoms, 60 k-points, spin-polarised) to 21 min (69 atoms, 36 k-points, spin-polarised, cell with vacuum) on 16 vCPUs, summing to 2.2 h.", "r²SCAN single point, 6 runs (spin-polarised): from 3.2 min (46 atoms, 240 k-points) to 34 min (138 atoms, 30 k-points, cell with vacuum) on 32 vCPUs, summing to 1.7 h.", "r²SCAN relaxation in a fixed cell, 6 runs (spin-polarised, cell with vacuum): from 3.5 min (46 atoms, 12 k-points, 6 steps) to 13 min (92 atoms, 6 k-points, 8 steps) on 16 vCPUs (Intel Xeon), summing to 47 min.", "r²SCAN relaxation in a fixed cell (138 atoms, 6 k-points, spin-polarised, cell with vacuum, 9 steps): 6.5 min on 32 vCPUs (AMD EPYC).", "r²SCAN single point with band energies, 5 runs (spin-polarised): from 28 s (23 atoms, 12 k-points, bands at 1 k-point) to 24 min (138 atoms, 6 k-points, bands at 14 k-points, cell with vacuum) on 16 vCPUs, summing to 38 min.", "HSE06 single point with band energies (23 atoms, 12 k-points, bands at 2 k-points, spin-polarised): 78 s on 16 vCPUs (Intel Xeon).", "HSE06 single point, 3 runs (cell with vacuum): from 6.9 min to 8.5 min (both of those: 46 atoms, 6 k-points, spin-polarised) on 16 vCPUs (Intel Xeon), summing to 23 min.", "Together these used 124 vCPU-hours.", "These runs were for 6 cuts of its faces together."]}}